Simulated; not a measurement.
{"formula": "CsErSnI6", "space_group": "P312", "property": "Mössbauer parameters", "of": {"nucleus": "119Sn"}, "method": {"name": "r²SCAN+rVV10", "program": "our DFT code", "known_error": "In our tests its isomer shifts missed 27 measured ones by 0.12 mm/s on average, and its splittings were typically a quarter off, and too large for tin(II)."}, "notes": ["The parameters are for atoms at rest. Velocities are for the γ ray of 23.87 keV. The splitting has the sign of eQVzz, for the excited level's tabulated quadrupole moment Q of −132 mb (Stone, IAEA, INDC(NDS)-0833, 2021).", "The isomer shift is against CaSnO₃ or SnO₂, from the density at the nucleus by a straight line that is fitted to the measured shifts of 27 sites. How well it ranks similar crystals hasn't been tested. Any hyperfine field from the 4f moments of Er is left out.", "Spin–orbit coupling is left out, which can move the gradients at and beside Sn and I. In our tests it moved some heavy elements' by next to nothing, and Bi's in Bi₂Se₃ by over half.", "The remaining notes are on the crystal's structure and ground state.", "Er is calculated as trivalent, with its 4f electrons held in the core, so their moment and levels are left out. Its PAW file is pslibrary's, regenerated with an added f projector that was set by agreement with VASP.", "The gap in r²SCAN+rVV10 is usually too narrow, but the 4f levels that are left out, above all Pr's and Tb's, can really lie inside a wide gap, and make the real one narrower still.", "With spin–orbit coupling a gap in r²SCAN+rVV10 is usually too narrow, so it needn't be nearer the real one than the gap without.", "The ground state's values with spin–orbit coupling are our DFT code's without it, plus the changes that VASP finds in r²SCAN, since our DFT code can't add it with our PAW files that hold 4f electrons in the core."], "caution": "The crystal's structure or ground state is in some doubt; see the notes after the results.", "values": {"sites": {"Sn": {"isomer_shift_mm_per_s": 4.03, "quadrupole_splitting_mm_per_s": 0.05, "Vzz_1e21_V_per_m2": -0.63, "asymmetry": 0, "Vzz_axis": "along c"}}}, "structure": {"cell": {"a": 8.024, "c": 7.928}, "sites": [["Cs", "1a", 0, 0, 0], ["Er", "1d", "1/3", "2/3", 0.5], ["Sn", "1f", "2/3", "1/3", 0.5], ["I", "6l", 0.0151, 0.3868, 0.275]], "relaxed_in": "r²SCAN+rVV10", "starting_structure": "a calculated one from the Alexandria database"}, "ground_state": {"method": "r²SCAN+rVV10", "program": "our DFT code", "energy_above_hull_meV_per_atom": 46, "magnetic_order_without_4f_moments": "none"}, "notes_on_the_results": {"notes": ["By Löwdin's projections, Sn's valence shell holds 1.97 s and 1.65 p electrons, of which the p orbital along the axis of Vzz holds 0.55 electrons, and the two across it 0.55 each on average. These counts move charge from anions to cations, so they compare only between sites with like neighbours, and to about 0.03 electron. In our tests an imbalance of under 0.2 electron followed the gradient poorly. In a few test crystals an s electron was worth about +3.6 mm/s of shift, and a p electron −0.4.", "The remaining notes are on the crystal's structure and ground state.", "The ground state's band edges weren't searched for again with spin–orbit coupling, so its gap with that may be too wide."]}, "run_times": {"this_property": ["Our DFT code, r²SCAN+rVV10 single point with electric field gradients (9 atoms, 5×5×5 k-mesh): 55 s on 4 vCPUs (Intel Xeon).", "Our DFT code, r²SCAN+rVV10 single point (9 atoms, 5×5×5 k-mesh): 63 s on 4 vCPUs (Intel Xeon).", "Together these used 7.9 vCPU-minutes."]}}